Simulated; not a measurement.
{"formula": "Cu2ZnTiS4", "space_group": "I-42m", "property": "band gap under pressure", "method": {"name": "r²SCAN, from cells of slightly less and more volume with the shape and atoms relaxed, at 0 K", "program": "dft", "known_error": "In our tests of r²SCAN on nine mostly stiff crystals without moments, the gap's dE/d ln V was on average 1.0 eV from the measured one and its dE/dP 7 meV per GPa, though a soft crystal's error per GPa can be many times that."}, "notes": ["The remaining notes are on the crystal's structure and ground state.", "r²SCAN puts Cu's and Ag's filled d levels too high, so such a compound's gap is typically 0.6 to 1.1 eV too narrow, and can close."], "values": {"gap_slope_with_pressure_meV_per_GPa": 13.9, "gap_slope_with_log_volume_eV": -1.17, "least_direct_gap_slope_with_log_volume_eV": -1.46, "hydrostatic_bulk_modulus_GPa": 84.3}, "structure": {"cell": {"a": 5.353, "c": 10.512}, "sites": [["Cu", "4d", 0, 0.5, 0.25], ["Zn", "2a", 0, 0, 0], ["Ti", "2b", 0, 0, 0.5], ["S", "8i", 0.2464, 0.2464, 0.3727]], "relaxed_in": "r²SCAN", "starting_structure": "a calculated one from the Alexandria database"}, "ground_state": {"method": "r²SCAN", "program": "dft", "energy_above_hull_meV_per_atom": 37, "band_gap_eV": 0.77, "magnetic_order": "none"}, "notes_on_the_results": {"notes": ["With 2% less and more volume (steps of 0.02 in ln V), and the shape and atoms relaxed, the pressure changes by +1.76 and −1.61 GPa, which is a bulk modulus of 84.3 GPa. Each 1% of volume changes a by 0.30% and c by 0.40%.", "The r²SCAN gap changes by +24 meV when squeezed and by −23 meV when stretched, so dE/d ln V is −1.17 eV and dE/dP is 13.9 meV per GPa.", "The least direct gap changes by +30 meV when squeezed and by −29 meV when stretched, so its dE/d ln V is −1.46 eV and its dE/dP is 17.3 meV per GPa."]}, "run_times": {"this_property": ["r²SCAN relaxation in a fixed cell, 5 runs (8 atoms, 245 k-points): from 9 s (1 step) to 24 s (3 steps) on 4 vCPUs (AMD EPYC), summing to 70 s.", "r²SCAN single point with band energies, 3 runs (8 atoms, 147 k-points, bands at 41 k-points): 12 to 13 s each on 4 vCPUs (AMD EPYC), summing to 38 s.", "Together these used 7.2 vCPU-minutes."]}}